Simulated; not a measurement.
{"film": "amorphous Ga–Zn oxide (Ga:Zn = 1:5)", "defect": "one added H", "series": "Added H atoms in amorphous Ga–Zn oxide (Ga:Zn = 1:5), from site to site", "method": "Plane-wave PAW DFT in our DFT code, at the one k-point (¼, ¼, ¼) and at the film's own fixed lattice. r²SCAN found the structures, with the middle of a smooth cutoff at 330 eV in the searches and then at 540 eV. HSE06, DD-PBE0 and HISS are single points at those structures, at 510 eV. DD-PBE0 has 1/ε∞ = 0.288 of exact exchange, by the film's calculated ε∞, and HISS is a double range-separated hybrid. An even number of electrons was relaxed without spin, and then tested for a lower magnetic state in r²SCAN, but in the hybrids only at saddles with a narrow gap. \"HSE06, relaxed\" is no single point, but has each structure converged again in HSE06. At each charge DFT relaxed starting structures about the site, and for a full shell that stayed there a learned potential proposed more. The lowest form at the site was taken, which needn't be the lowest in the cell. Where hops were searched, it then settled, step by step, into any lower minimum that it reaches with its electrons kept, either over less than 0.2 eV or, if that minimum is no hop away, by a way no higher than its lowest hop. Values are for the settled form unless they say otherwise. H was searched throughout one sphere, of radius 3.5 Å about an O, so its forms lie at different places. At +1 it's a hydroxyl. At −1 it was searched as H⁻ on metal, and separately as a hydroxyl beside two electrons that metals trap within 4.2 Å of the H, and a level takes the lower of those in each method unless it says otherwise. That second search mostly began by drawing two metals together as the O between them made way. It had no learned potential, hops or settling, so how fast its form arises is unknown, and charge 0 wasn't started from it. A hop moves an O or H by over 1.5 Å to another site, or changes what an H is bonded to. It keeps any trapped electrons at every minimum and saddle on its way, and in r²SCAN has a barrier back of at least 0.15 eV. Its barrier is r²SCAN's highest saddle over the start, with no zero-point energy or correction for images. Where it has several, those within 0.1 eV of that one were tested too, and some lower ones, as where its prefactor is large. Its rate adds the waiting time over any of them that lengthens the wait by a quarter or more in some method. An untested one may still be the slowest. A rate is along that one way, and counts no time in any minimum but the start. A hop's end may fall further. A single hop may be undone, so these aren't the activation energies of diffusion. Climbing-image nudged elastic bands (NEBs) ran towards the likeliest neighbouring minima. A saddle was sought at each hump, and any that converged was relaxed down both sides, until saddles, or NEBs with no hump, joined the two ends, or a few rounds had run. The lowest hops found are given, with each sort of end in turn. Rates are from harmonic transition-state theory with quantum modes and no thermal expansion, times Skodje and Truhlar's tunnelling factor for a parabolic barrier. A prefactor is one saddle's rate divided by exp(−barrier/kT), so it includes the zero-point energy, which the barrier leaves out. Every method's rate has r²SCAN's prefactor, in which any other mode within 15 cm⁻¹ of zero counts as 15. The modes are the whole cell's, at the lower cutoff. Structures and charges are r²SCAN's. In, Ga and Zn count as bonded to O within 2.65, 2.35 and 2.5 Å, and to H within 2.45, 2.2 and 2.25. A bond to O is broken or made if it passes that by 0.15 Å on both sides. Coordinates are in Å from the O, the vacant site, the H or the middle of two H.", "film's_making": "The film is modelled by 7 cubic, periodic and stoichiometric cells of 150 atoms, with no surface and no hydrogen of their own. A learned potential cooled each from a melt, at 30 K/ps from 1,900 to 700 K, at no pressure. Most compositions were cooled more slowly, but those like this one then tend to crystallise. 1 more of this film's cells was dropped for beginning to crystallise. r²SCAN relaxed the cells to zero pressure, though a cube keeps a shear stress of about 1 GPa, and aged them: it put a vacancy (neutral, and +2) or a proton at each O, or a hydride beside each metal atom, relaxed, undid that and relaxed again, and kept any form that was over 0.04 eV lower with no O–O or metal–metal bond. A wider search can still find lower ones. A sputtered or ALD film isn't made so, and its structure may differ.", "known_errors": "At 34 sites r²SCAN's search was repeated with twice the effort and another seed. Of their 50 lowest barriers, 37 stayed within 0.05 eV. The rest moved by a median of 24%, and three several-fold, mostly as the defect began in another form. At the full cutoff and with opposite finite differences, 12 hops' r²SCAN prefactors moved by 0.08 of a decade (root mean square; 20%), but the harmonic approximation itself wasn't tested. Converged again in cells eight times as large, in r²SCAN at the lower cutoff, 61 barriers moved by 0.10 eV (root mean square; 12% of their mean), and most where the defect rearranges the film widely. Nine more had saddles whose filled level lay over r²SCAN's conduction edge or within 0.3 eV of it, and at least four of those ionised. Even with their electrons kept at the defect, the nine fell by 25% on average (17% in HSE06 at those structures), and two by over 75%. At the same structures, 31 r²SCAN barriers differed in VASP by 0.05 eV (root mean square; 6%). Against the RPA at the same structures, 36 barriers of defects with H were on average 12% lower in r²SCAN, and 7 to 8% in HSE06 and DD-PBE0, while HISS's scattered by 12%. For 24 of bare vacancies, the root mean square difference was 5% in HSE06 and DD-PBE0, 10% in r²SCAN and 14% in HISS. ", "lab_check": "We found no measurement of single hops in a film, or of H⁻'s, so only H⁺'s long-range diffusion was tested. For H⁺ in crystalline In₂O₃, HSE06's diffusivity at 450 °C was 6 times the measured one, within our bar of 30 times, but its activation energy was 44% (0.21 eV) too high, which misses our bar of 25%. In amorphous InGaZnO₄, HSE06's diffusivity (a geometric mean of eight cells) was off from four measured ones by a factor of 12 (from the logarithms' root mean square), within the bar of 30, being about 12 times too low at 100 °C and 19 times too high at 400. Its activation energy was 54% (0.44 eV) over the slope through those four, which misses the bar of 25%, and the other methods' were 46 to 68% over. The search was widened after the first comparison, in which HSE06 had a factor of 14 and 61%. The four are from one study, by way of a later paper's figure, of films rich in H whose ratio we took to be 1:1:1, and don't lie on one line: deuterium's slope up to 200 °C is 0.89 eV, and H's from 300 °C is 1.29. In crystalline ZnO, where we set no bar as measured slopes disagree, HSE06's diffusivity at 300 °C was about 85 times two measured ones, which traps may lower. Models of films' anneals and transistors' drift that were built on like calculations have missed their tests against measurements.", "cell": {"atoms": "Ga12 Zn60 O78", "side_Å": 12.41, "film's_density_g/cm³": 5.27}, "site": "cell 3, site 119, an O that was chosen at random, apart from its cell's others", "charges": [{"charge": "+1", "start": {"hydrogen_is": "a hydroxyl", "hydrogen": [{"nearest_O_Å": 0.968, "next_O_Å": 2.56, "between_those_O_Å": 3.38, "nearest_O's_metals": "Zn at 2.01 Å (4 O), Zn at 2.06 Å (4 O), Zn at 2.10 Å (4 O)", "Bader_charge_e": 0.6}]}, "search": "14 relaxations at neighbouring places, 35 NEBs and 39 saddles", "hops": [{"hop": "the proton moves to another O", "saddles_on_the_way": 1, "H_moves_Å": [1.56], "film's_change": {"furthest_move": "O by 0.56 Å", "move_over_0.5_Å": "1 O", "bonds_broken": "1 Zn–O", "bonds_made": "1 Zn–O"}, "saddle": {"its_unstable_mode_moves_most": "H", "hydrogen": [{"nearest_O_Å": 1.215, "next_O_Å": 1.32, "between_those_O_Å": 2.53, "nearest_O's_metals": "Ga at 1.90 Å (4 O), Zn at 2.06 Å (4 O), Zn at 2.18 Å (4 O)", "Bader_charge_e": 0.63}], "atoms_within_3.5_Å_of_the_moving_H_xyz": "H 0.00 0.00 0.00; O -0.59 1.03 0.26; O 0.82 -0.96 -0.42; Zn -0.81 1.75 -1.66; Zn 2.06 -0.08 -1.86; Ga -2.21 1.51 1.11; Zn 2.37 -1.53 0.69; O 0.94 1.38 -2.44; Zn 0.55 2.88 0.43; Zn 0.69 -2.73 -1.30; O -2.46 0.99 -2.15", "imaginary_wavenumber_cm⁻¹": 1201}, "end": {"hydrogen_is": "a hydroxyl", "hydrogen": [{"nearest_O_Å": 0.978, "next_O_Å": 2.26, "between_those_O_Å": 3.14, "nearest_O's_metals": "Ga at 1.89 Å (4 O), Zn at 2.10 Å (4 O), Zn at 2.26 Å (4 O)", "Bader_charge_e": 0.63}]}, "end_over_the_start_eV": {"r²SCAN": 0.41, "HSE06": 0.46, "DD-PBE0": 0.48, "HISS": 0.48, "HSE06, relaxed": 0.46}, "barrier_eV": {"r²SCAN": 0.75, "HSE06": 0.81, "DD-PBE0": 0.87, "HISS": 0.96, "HSE06, relaxed": 0.81}, "barrier's_range_across_methods": {"eV": 0.22, "percent_of_their_mean": 26}, "zero-point_change_eV": -0.16, "rates": {"100 °C": {"prefactor_THz": 3200.0, "log10_of_the_rate_per_second": {"r²SCAN": 5.4, "HSE06": 4.5, "DD-PBE0": 3.7, "HISS": 2.5, "HSE06, relaxed": 4.5}, "range_in_decades": 2.9, "H's_rate_over_D's": 6.6}, "250 °C": {"prefactor_THz": 580.0, "log10_of_the_rate_per_second": {"r²SCAN": 7.6, "HSE06": 6.9, "DD-PBE0": 6.4, "HISS": 5.5, "HSE06, relaxed": 6.9}, "range_in_decades": 2.1, "H's_rate_over_D's": 3.7}, "400 °C": {"prefactor_THz": 250.0, "log10_of_the_rate_per_second": {"r²SCAN": 8.8, "HSE06": 8.3, "DD-PBE0": 7.9, "HISS": 7.2, "HSE06, relaxed": 8.3}, "range_in_decades": 1.6, "H's_rate_over_D's": 2.7}}}, {"hop": "the proton moves to another O", "saddles_on_the_way": 3, "H_moves_Å": [2.8], "film's_change": {"furthest_move": "Zn by 1.64 Å", "move_over_0.5_Å": "4 Zn and 1 O", "bonds_broken": "4 Zn–O", "bonds_made": "1 Ga–O and 5 Zn–O"}, "saddle": {"its_unstable_mode_moves_most": "H", "hydrogen": [{"nearest_O_Å": 1.234, "next_O_Å": 1.27, "between_those_O_Å": 2.49, "nearest_O's_metals": "Ga at 1.88 Å (4 O), Ga at 1.91 Å (5 O)", "Bader_charge_e": 0.62}], "atoms_within_3.5_Å_of_the_moving_H_xyz": "H 0.00 0.00 0.00; O 0.36 -0.60 -1.02; O -0.55 0.43 1.07; Zn -0.47 -1.31 1.96; Zn -2.30 0.97 0.34; Ga -0.64 0.04 -2.51; Ga 0.76 -2.41 -0.66; O -2.25 0.53 -1.57; O 0.73 -2.67 1.13; Zn -0.32 1.86 2.47; O -0.29 2.07 -2.68; O 2.80 1.05 -1.65; Zn 1.47 2.56 -1.85", "imaginary_wavenumber_cm⁻¹": 1103}, "end": {"hydrogen_is": "a hydroxyl", "hydrogen": [{"nearest_O_Å": 0.971, "next_O_Å": 2.65, "between_those_O_Å": 3.39, "nearest_O's_metals": "Zn at 2.03 Å (5 O), Zn at 2.04 Å (4 O), Zn at 2.04 Å (4 O)", "Bader_charge_e": 0.6}]}, "end_over_the_start_eV": {"r²SCAN": 0.18, "HSE06": 0.17, "DD-PBE0": 0.16, "HISS": 0.13, "HSE06, relaxed": 0.16}, "barrier_eV": {"r²SCAN": 0.82, "HSE06": 0.84, "DD-PBE0": 0.88, "HISS": 0.99, "HSE06, relaxed": 0.84}, "barrier's_range_across_methods": {"eV": 0.17, "percent_of_their_mean": 19}, "zero-point_change_eV": -0.13, "other_saddles_that_slow_it": [{"over_r²SCAN's_highest_eV": {"r²SCAN": -0.11, "HSE06": -0.13, "DD-PBE0": -0.14, "HISS": -0.17}, "imaginary_wavenumber_cm⁻¹": 45, "zero-point_change_eV": -0.04, "prefactor_THz": {"100 °C": 2.3, "250 °C": 1.5, "400 °C": 1.2}}], "rates": {"100 °C": {"prefactor_THz": 130.0, "log10_of_the_rate_per_second": {"r²SCAN": 2.6, "HSE06": 2.4, "DD-PBE0": 2.0, "HISS": 0.6, "HSE06, relaxed": 2.5}, "range_in_decades": 1.9, "H's_rate_over_D's": 2.5}, "250 °C": {"prefactor_THz": 31.0, "log10_of_the_rate_per_second": {"r²SCAN": 5.1, "HSE06": 5.0, "DD-PBE0": 4.7, "HISS": 3.8, "HSE06, relaxed": 5.1}, "range_in_decades": 1.4, "H's_rate_over_D's": 2.0}, "400 °C": {"prefactor_THz": 15.0, "log10_of_the_rate_per_second": {"r²SCAN": 6.6, "HSE06": 6.5, "DD-PBE0": 6.3, "HISS": 5.5, "HSE06, relaxed": 6.5}, "range_in_decades": 1.0, "H's_rate_over_D's": 1.7}}, "notes": ["Its rates, and H's over D's (in r²SCAN), count the other saddle given too, while the barrier and the prefactor beside them are those of r²SCAN's highest alone. A height over it is from single points at both saddles, as the search left them, with spin tested only at a narrow gap. Relaxed HSE06 takes HSE06's."]}, {"hop": "the proton moves to another O", "saddles_on_the_way": 1, "H_moves_Å": [2.36], "film's_change": {"furthest_move": "O by 1.70 Å", "move_over_0.5_Å": "2 O", "bonds_broken": "1 Zn–O", "bonds_made": "2 Zn–O"}, "saddle": {"its_unstable_mode_moves_most": "H", "hydrogen": [{"nearest_O_Å": 1.16, "next_O_Å": 1.4, "between_those_O_Å": 2.54, "nearest_O's_metals": "Zn at 1.95 Å (4 O), Zn at 2.01 Å (4 O), Zn at 2.07 Å (4 O)", "Bader_charge_e": 0.61}], "atoms_within_3.5_Å_of_the_moving_H_xyz": "H 0.00 0.00 0.00; O -0.91 0.72 -0.04; O 1.16 -0.73 -0.28; Zn -1.03 0.38 -1.96; Zn 0.32 2.22 0.51; O -1.18 -1.64 -1.53; Ga -1.51 -2.27 0.23; O 1.98 2.00 -0.43; Zn 2.84 0.24 -0.23; Zn 0.77 -1.84 -2.14; Zn -2.88 0.53 0.53; Zn 1.67 -2.51 0.40; O 0.18 1.99 2.42; O -0.10 -2.93 1.18; O -2.90 -1.38 1.16", "imaginary_wavenumber_cm⁻¹": 908}, "end": {"hydrogen_is": "a hydroxyl", "hydrogen": [{"nearest_O_Å": 0.975, "next_O_Å": 2.54, "between_those_O_Å": 2.88, "nearest_O's_metals": "Zn at 2.01 Å (4 O), Zn at 2.04 Å (4 O), Zn at 2.10 Å (4 O)", "Bader_charge_e": 0.58}]}, "end_over_the_start_eV": {"r²SCAN": 1.18, "HSE06": 1.3, "DD-PBE0": 1.32, "HISS": 1.41, "HSE06, relaxed": 1.3}, "barrier_eV": {"r²SCAN": 1.41, "HSE06": 1.55, "DD-PBE0": 1.6, "HISS": 1.73, "HSE06, relaxed": 1.55}, "barrier's_range_across_methods": {"eV": 0.32, "percent_of_their_mean": 20}, "zero-point_change_eV": -0.13, "rates": {"100 °C": {"prefactor_THz": 200.0, "log10_of_the_rate_per_second": {"r²SCAN": -4.8, "HSE06": -6.7, "DD-PBE0": -7.3, "HISS": -9.1, "HSE06, relaxed": -6.7}, "range_in_decades": 4.3, "H's_rate_over_D's": 4.5}, "250 °C": {"prefactor_THz": 53.0, "log10_of_the_rate_per_second": {"r²SCAN": 0.1, "HSE06": -1.3, "DD-PBE0": -1.7, "HISS": -3.0, "HSE06, relaxed": -1.2}, "range_in_decades": 3.1, "H's_rate_over_D's": 3.0}, "400 °C": {"prefactor_THz": 27.0, "log10_of_the_rate_per_second": {"r²SCAN": 2.9, "HSE06": 1.8, "DD-PBE0": 1.5, "HISS": 0.5, "HSE06, relaxed": 1.8}, "range_in_decades": 2.4, "H's_rate_over_D's": 2.4}}}]}, {"charge": "−1", "start": {"hydrogen_is": "H on metal", "hydrogen": [{"nearest_O_Å": 2.605, "its_metals": "Zn at 1.61 Å (3 O), Zn at 1.76 Å (4 O)", "Bader_charge_e": -0.42}]}, "search": "41 relaxations at neighbouring places, 20 NEBs and 23 saddles", "ionising": "It can give electrons to the conduction band, as it becomes a hydroxyl. In r²SCAN the lowest such way found has its top 1.62 eV over the start. That is only an upper bound, and has no rate, since the band lies well over its true edge at this k-point.", "hops": [{"hop": "H moves among the metals", "saddles_on_the_way": 3, "H_moves_Å": [3.0], "film's_change": {"furthest_move": "Zn by 2.06 Å", "move_over_0.5_Å": "2 Zn and 1 O", "bonds_broken": "1 Zn–O", "bonds_made": "3 Zn–O"}, "saddle": {"its_unstable_mode_moves_most": "H", "hydrogen": [{"nearest_O_Å": 2.679, "its_metals": "Zn at 1.67 Å (4 O), Zn at 2.21 Å (4 O)", "Bader_charge_e": -0.44}], "atoms_within_3.5_Å_of_the_moving_H_xyz": "H 0.00 0.00 0.00; Zn 0.43 -1.56 -0.40; Zn 1.61 0.93 -1.20; O 1.71 -0.95 -1.83; O 1.36 -1.80 1.48; O -1.01 -1.58 -2.01; O 0.68 2.55 -0.79; O 1.70 1.07 1.92; Zn 0.61 -0.35 2.77; Zn -2.25 -0.09 -1.97; Zn 0.75 2.64 1.25; O -2.75 1.13 -0.61; Zn -1.54 2.67 -0.41; Zn 2.89 -0.55 1.28; Zn 0.27 -0.70 -3.15; O -1.12 2.98 1.39; O -0.95 0.92 -3.22", "imaginary_wavenumber_cm⁻¹": 120}, "end": {"hydrogen_is": "H on metal", "hydrogen": [{"nearest_O_Å": 2.613, "its_metals": "Zn at 1.65 Å (3 O), Zn at 1.77 Å (4 O)", "Bader_charge_e": -0.43}]}, "end_over_the_start_eV": {"r²SCAN": 0.82, "HSE06": 0.89, "DD-PBE0": 0.89, "HISS": 0.94, "HSE06, relaxed": 0.9}, "barrier_eV": {"r²SCAN": 0.99, "HSE06": 1.07, "DD-PBE0": 1.07, "HISS": 1.14, "HSE06, relaxed": 1.07}, "barrier's_range_across_methods": {"eV": 0.15, "percent_of_their_mean": 14}, "zero-point_change_eV": -0.04, "rates": {"100 °C": {"prefactor_THz": 25.0, "log10_of_the_rate_per_second": {"r²SCAN": 0.1, "HSE06": -1.1, "DD-PBE0": -1.1, "HISS": -2.0, "HSE06, relaxed": -1.1}, "range_in_decades": 2.1, "H's_rate_over_D's": 1.3}, "250 °C": {"prefactor_THz": 20.0, "log10_of_the_rate_per_second": {"r²SCAN": 3.8, "HSE06": 3.0, "DD-PBE0": 3.0, "HISS": 2.3, "HSE06, relaxed": 3.0}, "range_in_decades": 1.5, "H's_rate_over_D's": 1.2}, "400 °C": {"prefactor_THz": 19.0, "log10_of_the_rate_per_second": {"r²SCAN": 5.9, "HSE06": 5.3, "DD-PBE0": 5.2, "HISS": 4.7, "HSE06, relaxed": 5.3}, "range_in_decades": 1.2, "H's_rate_over_D's": 1.2}}}, {"hop": "from H on metal to a hydroxyl", "found_by": "the search from cell 3, site 84, which reached this same start", "saddles_on_the_way": 1, "H_moves_Å": [2.01], "film's_change": {"furthest_move": "O by 0.90 Å", "move_over_0.5_Å": "3 O and 2 Zn", "bonds_broken": "1 Ga–O and 2 Zn–O"}, "saddle": {"its_unstable_mode_moves_most": "H", "hydrogen": [{"nearest_O_Å": 1.411, "next_O_Å": 2.74, "between_those_O_Å": 2.74, "nearest_O's_metals": "Zn at 1.95 Å (4 O), Zn at 1.97 Å (5 O), Zn at 1.99 Å (4 O)", "its_metals": "Zn at 1.82 Å (3 O), Zn at 1.87 Å (2 O)", "Bader_charge_e": -0.01}], "atoms_within_3.5_Å_of_the_moving_H_xyz": "H 0.00 0.00 0.00; O 0.03 0.18 -1.40; Zn 1.73 -0.18 0.53; Zn -0.79 -0.42 1.64; Zn 0.11 -1.76 -1.73; Zn -1.14 1.80 -1.42; O -1.78 -1.83 -1.00; O 2.07 -1.90 -0.59; Zn 1.49 1.13 -2.30; O 2.75 0.94 -0.79; O -2.65 0.01 1.79; O -1.40 2.89 0.11", "imaginary_wavenumber_cm⁻¹": 1232}, "end": {"hydrogen_is": "a hydroxyl", "hydrogen": [{"nearest_O_Å": 0.986, "next_O_Å": 2.64, "between_those_O_Å": 2.74, "nearest_O's_metals": "Zn at 2.00 Å (4 O), Zn at 2.10 Å (5 O), Zn at 2.20 Å (4 O)", "Bader_charge_e": 0.51}], "trapped_electrons": {"of_the_highest_filled_level": "Zn with 2 O has 23% (and gains 0.60 e), Zn with 3 O has 19% (and gains 0.51 e)", "closest_of_those_metals": "Zn–Zn at 2.52 Å, against 5.60 in the perfect film"}}, "end_over_the_start_eV": {"r²SCAN": 0.38, "HSE06": 0.27, "DD-PBE0": 0.32, "HISS": 0.4, "HSE06, relaxed": 0.27}, "barrier_eV": {"r²SCAN": 1.09, "HSE06": 1.12, "DD-PBE0": 1.18, "HISS": 1.32, "HSE06, relaxed": 1.12}, "barrier's_range_across_methods": {"eV": 0.23, "percent_of_their_mean": 20}, "zero-point_change_eV": -0.06, "rates": {"100 °C": {"prefactor_THz": 230.0, "log10_of_the_rate_per_second": {"r²SCAN": -0.4, "HSE06": -0.7, "DD-PBE0": -1.6, "HISS": -3.5, "HSE06, relaxed": -0.8}, "range_in_decades": 3.1, "H's_rate_over_D's": 3.5}, "250 °C": {"prefactor_THz": 85.0, "log10_of_the_rate_per_second": {"r²SCAN": 3.4, "HSE06": 3.2, "DD-PBE0": 2.6, "HISS": 1.2, "HSE06, relaxed": 3.1}, "range_in_decades": 2.2, "H's_rate_over_D's": 2.1}, "400 °C": {"prefactor_THz": 59.0, "log10_of_the_rate_per_second": {"r²SCAN": 5.6, "HSE06": 5.4, "DD-PBE0": 4.9, "HISS": 3.9, "HSE06, relaxed": 5.4}, "range_in_decades": 1.7, "H's_rate_over_D's": 1.8}}}, {"hop": "from H on metal to a hydroxyl", "saddles_on_the_way": 3, "H_moves_Å": [2.82], "film's_change": {"furthest_move": "Zn by 2.11 Å", "move_over_0.5_Å": "3 Zn and 1 O", "bonds_broken": "3 Zn–O", "bonds_made": "3 Zn–O"}, "saddle": {"its_unstable_mode_moves_most": "H", "hydrogen": [{"nearest_O_Å": 1.29, "next_O_Å": 2.67, "between_those_O_Å": 3.31, "nearest_O's_metals": "Ga at 1.86 Å (4 O), Zn at 1.90 Å (4 O), Zn at 2.24 Å (4 O)", "Bader_charge_e": 0.06}], "atoms_within_3.5_Å_of_the_moving_H_xyz": "H 0.00 0.00 0.00; O 0.61 -0.97 -0.59; Zn 0.23 1.41 0.88; Zn -1.34 -0.25 -1.43; Ga 0.09 -2.37 0.52; O 1.27 2.27 -0.61; O -0.18 -1.72 2.21; Zn 2.37 -1.08 -1.30; O -1.62 1.50 -2.24; O 1.20 1.37 2.58; O -1.51 -2.77 -0.24; Zn 0.06 2.43 -2.15; Zn 1.17 -0.52 3.02; O -3.20 -0.47 -0.72", "imaginary_wavenumber_cm⁻¹": 1230}, "end": {"hydrogen_is": "a hydroxyl", "hydrogen": [{"nearest_O_Å": 0.984, "next_O_Å": 1.97, "between_those_O_Å": 2.86, "nearest_O's_metals": "Ga at 1.93 Å (4 O), Zn at 1.98 Å (4 O), Zn at 2.30 Å (5 O)", "Bader_charge_e": 0.61}], "trapped_electrons": {"of_the_highest_filled_level": "Zn with 2 O has 32% (and gains 0.76 e)"}}, "end_over_the_start_eV": {"r²SCAN": 1.76, "HSE06": 1.93, "DD-PBE0": 2.04, "HISS": 2.28, "HSE06, relaxed": 1.88}, "barrier_eV": {"r²SCAN": 2.26, "HSE06": 2.43, "DD-PBE0": 2.48, "HISS": 2.64}, "barrier's_range_across_methods": {"eV": 0.37, "percent_of_their_mean": 15}, "zero-point_change_eV": -0.03, "rates": {"100 °C": {"prefactor_THz": 430.0, "log10_of_the_rate_per_second": {"HSE06": -18.2, "DD-PBE0": -18.9, "HISS": -21.0}, "range_in_decades": 2.7, "H's_rate_over_D's": 3.4}, "250 °C": {"prefactor_THz": 180.0, "log10_of_the_rate_per_second": {"HSE06": -9.2, "DD-PBE0": -9.7, "HISS": -11.1}, "range_in_decades": 1.9, "H's_rate_over_D's": 2.1}, "400 °C": {"prefactor_THz": 130.0, "log10_of_the_rate_per_second": {"HSE06": -4.1, "DD-PBE0": -4.5, "HISS": -5.6}, "range_in_decades": 1.5, "H's_rate_over_D's": 1.8}}, "notes": ["At the saddle, in r²SCAN, the highest filled level lies over the conduction edge or within 0.3 eV of it, so in a larger cell the band may take its electrons.", "At the saddle, a run in relaxed HSE06 failed.", "At the end, in r²SCAN, HSE06, HISS and relaxed HSE06, the highest filled level lies over the conduction edge or within 0.3 eV of it, so in a larger cell the band may take its electrons."]}]}], "note_on_the_runs": "A run of rough relaxations has up to four, with the time of all and the steps of the longest.", "run_times": ["rough r²SCAN relaxations of a search, in our DFT code, 22 runs (151 atoms): 128 to 1,816 s each on 4 vCPUs (AMD EPYC, Intel Xeon).", "rough r²SCAN bands, with their saddles and descents, in our DFT code, 55 runs (151 atoms): 95 to 3,677 s each on 8 vCPUs (AMD EPYC, Intel Xeon).", "rough r²SCAN bands, with their saddles and descents, in our DFT code, 17 runs (151 atoms): 163 to 3,635 s each on 4 vCPUs (AMD EPYC, Intel Xeon).", "r²SCAN saddle search and single point, in our DFT code, 9 runs (151 atoms): 174 to 826 s each on 8 vCPUs (AMD EPYC, Intel Xeon).", "single points in HSE06, DD-PBE0, HISS, with the search for lower states, in our DFT code, 12 runs (151 atoms): 37 to 115 s each on one H100.", "HSE06 saddle search and single point, in our DFT code, 6 runs (151 atoms): 24 to 31 s each on one H100.", "r²SCAN relaxation and single point, in our DFT code, 7 runs (151 atoms): 147 to 441 s each on 8 vCPUs (AMD EPYC, Intel Xeon).", "HSE06 relaxation and single point, in our DFT code, 6 runs (151 atoms): 21 to 33 s each on one H100.", "the whole cell's rough r²SCAN force constants, by finite differences, in our DFT code, 11 runs (151 atoms): 142 to 173 s each on one H100.", "single points in r²SCAN, HSE06, DD-PBE0, HISS, with the search for lower states, in our DFT code, 2 runs (151 atoms): 41 to 42 s each on one H100.", "single points in HSE06, DD-PBE0, HISS, with the search for lower states, in our DFT code, 2 runs (151 atoms): 559 to 663 s each on 16 vCPUs (AMD EPYC, Intel Xeon).", "HSE06 relaxation and single point, in our DFT code (151 atoms): 327 s on 16 vCPUs (AMD EPYC)."]}